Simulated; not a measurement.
{"formula": "YbIn3", "space_group": "Pm-3m", "property": "sound speeds, the Debye temperature, and rough estimates of the thermal conductivity", "method": {"name": "Christoffel's equation for sound, starting from the crystal as relaxed in AM05", "program": "VASP 6.6.1", "run_in": "AM05", "by_quantity": ["Debye temperature, longitudinal speed of sound, transverse speed of sound: AM05, from the elastic constants"], "in_general": "The elastic constants, from strained cells in the ground state's own method, give the speeds and the Debye temperature. Cahill's model gives the conductivity of a glass, and Slack's formula a rough one for the crystal, with no scattering calculated and the anharmonicity guessed from Poisson's ratio. In our test on 51 measured crystals, with r²SCAN's elastic constants, Slack's was typically off by a factor of 2.6, either way. The ground state's own program gives the stresses. Our own scripts fit the elastic constants to them, and apply the published formulas."}, "values": {"longitudinal_sound_speed_of_a_polycrystal_in_km/s": 3.28, "shear_sound_speed_of_a_polycrystal_in_km/s": 1.95, "Debye_mean_of_the_sound_speeds_in_km/s": 2.15, "highest_sound_speed_in_any_direction_in_km/s": 3.38, "lowest_sound_speed_in_any_direction_in_km/s": 1.77, "acoustic_impedance_of_a_polycrystal_in_MRayl": 29.8, "Debye_temperature_from_the_elastic_constants_in_K": 223, "least_lattice_thermal_conductivity_at_300_K_by_Cahill's_model_in_W/(m_K)": 0.47, "lattice_thermal_conductivity_at_300_K_by_Slack's_formula_in_W/(m_K)": null}, "structure": {"cell": {"a": 4.558}, "sites": [["Yb", "1a", 0, 0, 0], ["In", "3c", 0, 0.5, 0.5]], "relaxed_in": "AM05", "starting_structure": "a measured one from the Crystallography Open Database"}, "notes_on_the_results": {"notes": ["Sound, from the elastic constants by VASP's AM05: in a polycrystal 3.28 km/s lengthwise and 1.95 in shear, from a bulk modulus of 51.8 GPa, a shear modulus of 34.4 GPa and a density of 9.08 g/cm³. Its acoustic impedance is 29.8 MRayl.", "The three waves' speeds in km/s are 3.14, 2.08 and 2.08 along a. Over all directions they range from 1.77 to 3.38.", "Debye temperature: 223 K, from a mean speed of 2.15 km/s, which is over the single crystal's directions and weights the slowest waves most.", "Cahill's model gives 0.47 W/(m K) at 300 K for the conductivity that its lattice would have as a glass, which is roughly the least that it could have.", "In AM05 it is a metal, whose electrons carry and scatter heat, so Slack's estimate is left out."]}, "run_times": {"this_calculation": ["The learned potential PET-OMat, finite-difference Hessian to precondition DFT's relaxation, 2 runs (4 atoms): 1 s each on 4 vCPUs (Intel Xeon).", "VASP, AM05 relaxation in a fixed cell for the elastic constants, 2 runs (4 atoms, 16×16×16 k-mesh, 1 step): 6.2 to 6.8 min each on 16 vCPUs.", "Together these used 3.5 vCPU-hours."]}}